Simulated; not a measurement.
{"property": "formation energy and charge levels of a defect in a 2D semiconductor or insulator", "host": "monolayer SnS₂ (1T)", "formula": "SnS2", "defect": "Au on a site of S", "symbol": "Au_S", "series": ["Atoms on a site of S, in monolayer SnS₂, with what is put in changing", "Monolayers with Au on the site of an anion, with the host changing"], "method": "Plane-wave PAW DFT in our DFT code, on a free-standing monolayer that repeats only in its plane, with no symmetry and no vibrations. r²SCAN+rVV10 made 58 rough relaxations in a cell of 36 sites at one k-point, from different sites, remade bonds, random moves and net spins, and from the lowest neutral shapes among 120 relaxations in the learned potential PET-MAD and in another. r²SCAN+rVV10 relaxed the lowest few at each charge in the main cell of 108 sites at Γ, and HSE06, which has no dispersion here, relaxed the lowest few of those, and each charge's shape at the next. r²SCAN+rVV10 also tried HSE06's lowest. rev-vdW-DF2 relaxed only r²SCAN+rVV10's lowest, or failing that HSE06's. Each of these three functionals has its own lattice, which is held. Forces were brought under 0.025 eV/Å. The charges from −2 to +2 were tried. The screened hybrid is a single point on HSE06's structure. It is r²SCAN with a share of exact exchange that follows the sheet's calculated screening, from 13% at short range to 100% at long range. Spin–orbit coupling is only in the values that name it, which are single points with any moment along the normal. Each listed charge's lowest state in the main cell was tested by our DFT code's search for lower electronic states. A charged cell is corrected to a lone defect by our own form of the dielectric-slab correction (after Komsa and others, Phys. Rev. X 4, 031044), with r²SCAN+rVV10's static polarisabilities and the far atoms' potentials.", "lab_check_and_known_error": "This kind missed its lab check for levels, sites and ionisation energies, and passed it for the type of doping. The levels were measured by tunnelling in Mo and W dichalcogenides on substrates, while these sheets are free, and are themselves uncertain by 0.1 to 0.35 eV. With spin–orbit shifts added, HSE06's one-electron levels missed 21 measured depths by 0.30 eV on average (14% of the gap, against a mark of 10%), mostly by being shallower, and ordered 87% of clearly different pairs rightly. Its charge transition levels missed 12 by 0.29 eV (15%), the screened hybrid's by 0.27 (14%), and both ordered only 55% rightly. HSE06 had the measured type of doping in 24 of 26 cases, and the site, shape or spin in 10 of 14, some of them measured on thicker crystals, and two hosts' ionisation energies missed by 3% on average. Before doubtful measurements were set aside those were 25 of 29, 10 of 15 and, for three hosts, 6%. No formation energy was checked against a measurement. In r²SCAN+rVV10, and mostly in Mo and W dichalcogenides, a cell about twice as large moved formation energies and levels by 0.02 eV on average (under 1% of the mean energy or gap), though a shallow carrier's can move by 0.2. In that functional VASP repeated 49 formation energies to 0.02 eV on average (0.7% of their mean size), and 99 levels to under 0.01 eV (0.3% of the gap). In 59 cases from across this kind, a search with three times the starts found an HSE06 state that was over 0.1 eV lower (4% of a typical gap) at 10 of 195 charges, by up to 0.85 eV, though at none in a Mo or W dichalcogenide.", "definitions": "A defect counts as named while its guests stay near their sites and no other atom leaves its own by most of a bond. Other defects of the same atoms, such as swaps, weren't searched in full. Charge transition levels are thermodynamic, between the lowest shapes and spins found at each charge, and include the weakly screened energy of charging a sheet in vacuum. Of the band gaps, only the screened hybrid's and G₀W₀'s have that energy too, so a level just beyond another method's edge (a negative depth) can be inside a free sheet's gap. The screened hybrid's depths can be a few tenths of an eV too large, as its gap is mostly wider than G₀W₀'s and lacks spin–orbit coupling. A substrate or a dielectric would narrow the gap, and make donors and acceptors shallower. A carrier spreads over the cell if its mean weight on the outer half of the atoms is over 60% of that on all. A charge that is only such a carrier isn't counted, and a method that doesn't hold a charge has no value for its levels. A defect that is positive at mid-gap acts as a donor, and one that is negative as an acceptor, while a neutral one may still be a deep trap. There two charges are given where a level lies within 0.1 eV, and a neutral defect's spread carrier counts as given up. The screening length is 2π times the in-plane polarisability. One-electron levels are Kohn–Sham eigenvalues above that method's valence band, aligned by the far atoms with no charge correction. They're among the ten bands on either side of the last filled one, less those that spread over the cell. Without spin or spin–orbit coupling each holds two electrons. HSE06's solid reservoirs have r²SCAN+rVV10's cells, which are scaled to its own minimum unless they hold layers, chains or molecules. In a limit that is rich in one of the host's elements, the monolayer sets the other's, and no further compound is considered. A method in which the monolayer is unstable against its elements has no such limits. Heights count from the bent sheet, and nearest atoms are in Å from the defect's middle, with z along the normal. Moments are Hirshfeld's. A small v is a vacancy.", "notes": ["Au_S(-1) is counted, in r²SCAN+rVV10 and the runs that start from it, with another shape. There: One Au lies 0.14 Å outwards and 0.10 Å sideways from a site of S, with 3 Sn at 2.73 (×2) and 2.75 Å.", "At the charge +2, r²SCAN+rVV10 didn't hold a further hole at the defect.", "In HSE06 the level to the charge -2 lies well inside the conduction band, and isn't listed."], "host_values": {"lattice_constants_Å": {"HSE06": [3.66], "r²SCAN+rVV10": [3.655], "rev-vdW-DF2": [3.683]}, "bonds_in_HSE06_Å": {"Sn–S": [2.56]}, "band_gap_eV": {"HSE06": 2.52, "screened hybrid": 3.58, "r²SCAN+rVV10": 1.95, "rev-vdW-DF2": 1.48, "r²SCAN+rVV10 with spin–orbit coupling": 1.96, "G₀W₀ from r²SCAN, on HSE06's structure": 3.38}, "valence_band_from_the_vacuum_eV": {"HSE06": -7.44, "screened hybrid": -8.03, "r²SCAN+rVV10": -7.11, "rev-vdW-DF2": -6.95, "r²SCAN+rVV10 with spin–orbit coupling": -7.11}, "static_screening_length_in_r²SCAN+rVV10_Å": 46.2, "carriers_trapped_by_the_perfect_sheet": {"about": "In the same cells and methods, the sheet with no defect was searched for a pair of holes or of electrons that traps itself, from joined atoms and broken bonds, and in HSE06 for a single carrier, from a few distortions. A positive depth means that they are lower trapped than in the band, and a negative one that the state is metastable. No barrier to trapping was calculated, and none of this was checked against a measurement.", "states": [{"carriers": "two holes", "structure_in_HSE06": "Of the host's atoms, these have drawn together: S–S from 3.66 to 2.11 Å. Of the host's atoms, these have drawn apart: S–Sn from 2.56 to 3.73 Å and S–Sn from 2.56 to 3.74 Å. The sheet bends by 0.2 Å across the cell.", "transition": "(+2/0)", "above_the_valence_band_eV": {"HSE06": 0.08, "screened hybrid": 0.51, "r²SCAN+rVV10": -0.37}}]}, "formation_energy_eV_per_formula_unit": {"HSE06": -1.36, "r²SCAN+rVV10": -1.38, "rev-vdW-DF2": -1.11}}, "formation_energy_when_neutral_eV": {"caution": "Some of these results are doubtful; see the notes after them.", "from fcc Au and α-S": {"HSE06": 2.41, "r²SCAN+rVV10": 2.51, "rev-vdW-DF2": 1.9}, "on the two limits": "They are lower bounds, since a guest's own compounds with the host's elements may form first, which can raise them by several eV.", "Sn-rich, with Au from fcc Au": {"HSE06": 1.73, "r²SCAN+rVV10": 1.82, "rev-vdW-DF2": 1.35}, "S-rich, with Au from fcc Au": {"HSE06": 2.41, "r²SCAN+rVV10": 2.51, "rev-vdW-DF2": 1.9}, "notes_on_the_results": {"caution": ["The defect overlaps its images, so this value depends on the cell's size. In r²SCAN+rVV10 it moves by +0.14 eV from Γ to the zone's boundary. In rev-vdW-DF2 a carrier spreads over the cell, unlike in HSE06."]}}, "charge_with_the_Fermi_level_at_mid_gap": {"HSE06": "+1", "screened hybrid": "+1", "r²SCAN+rVV10": "+1", "rev-vdW-DF2": "+1"}, "charges_stable_within_the_gap": {"HSE06": [1, 0], "screened hybrid": [1, 0, -1]}, "charge_transition_levels": [{"transition": "(+1/0)", "caution": "Some of these results are doubtful; see the notes after them.", "from_the_vacuum_eV": {"HSE06": -5.45, "screened hybrid": -5.5, "r²SCAN+rVV10": -5.53, "rev-vdW-DF2": -5.81, "r²SCAN+rVV10 with spin–orbit coupling": -5.53}, "above_the_valence_band_eV": {"HSE06": 1.99, "screened hybrid": 2.53, "r²SCAN+rVV10": 1.59, "rev-vdW-DF2": 1.14, "r²SCAN+rVV10 with spin–orbit coupling": 1.58}, "below_the_conduction_band_eV": {"HSE06": 0.54, "screened hybrid": 1.06, "r²SCAN+rVV10": 0.37, "rev-vdW-DF2": 0.35, "r²SCAN+rVV10 with spin–orbit coupling": 0.37}, "notes_on_the_results": {"caution": ["In rev-vdW-DF2 a carrier spreads over the cell, unlike in HSE06."]}}, {"transition": "(0/-1)", "caution": "Some of these results are doubtful; see the notes after them.", "from_the_vacuum_eV": {"HSE06": -4.89, "screened hybrid": -4.89, "r²SCAN+rVV10": -4.95, "r²SCAN+rVV10 with spin–orbit coupling": -4.94}, "above_the_valence_band_eV": {"HSE06": 2.55, "screened hybrid": 3.13, "r²SCAN+rVV10": 2.17, "r²SCAN+rVV10 with spin–orbit coupling": 2.17}, "below_the_conduction_band_eV": {"HSE06": -0.02, "screened hybrid": 0.45, "r²SCAN+rVV10": -0.21, "r²SCAN+rVV10 with spin–orbit coupling": -0.21}, "notes_on_the_results": {"caution": ["The defect overlaps its images, so this value depends on the cell's size. In r²SCAN+rVV10 it moves by +0.18 eV from Γ to the zone's boundary. At the charge -1, r²SCAN+rVV10 has another shape or spin than HSE06, and rev-vdW-DF2 starts from that."]}}], "agreement_of_the_methods": "HSE06, r²SCAN+rVV10 and rev-vdW-DF2 agree on the sign of the formation energy from the elements, and span 0.61 eV, or 24% of the largest. HSE06, screened hybrid, r²SCAN+rVV10 and rev-vdW-DF2 agree on its charge at mid-gap. From the vacuum, the 4 functionals' (+1/0) levels span 0.36 eV, or 14% of HSE06's gap. From the vacuum, the 3 functionals' (0/-1) levels span 0.06 eV, or 2% of HSE06's gap.", "states": [{"charge": 1, "method": "HSE06", "net_spin_μB": 0, "structure": "One Au lies 0.18 Å outwards from a site of S, with 3 Sn at 2.78 Å.", "Bader_charges_e": ["Au -0.38"], "one_electron_levels_in_the_gap_eV": {"HSE06": [], "r²SCAN+rVV10 with spin–orbit coupling": []}, "charge_correction_eV": 0.63, "nearest_atoms": ["Au 0.00 0.00 1.59", "Sn -1.90 1.10 -0.12", "Sn 1.90 1.10 -0.12", "Sn 0.00 -2.19 -0.13", "S 0.00 2.09 -1.48", "S 1.82 -1.05 -1.49", "S -1.82 -1.05 -1.49", "S -1.82 3.13 1.41", "S 3.62 0.01 1.41", "S -3.62 0.01 1.41", "S 1.80 -3.14 1.41", "S 1.82 3.13 1.41", "S -1.80 -3.14 1.41"]}, {"charge": 0, "method": "HSE06", "net_spin_μB": 1, "structure": "One Au lies 0.21 Å outwards and 0.15 Å sideways from a site of S, with 3 Sn at 2.76 Å.", "largest_moments_μB": ["Sn 0.20", "Au 0.11", "S 0.10", "S 0.10", "S 0.08", "S 0.08"], "Bader_charges_e": ["Au -0.39"], "one_electron_levels_in_the_gap_eV": {"HSE06": ["1.94: up, filled, 58% on S, 31% on Sn, 11% on Au", "0.05 (×2): down, filled, 78% on S, 12% on Au, 9% on Sn"], "r²SCAN+rVV10 with spin–orbit coupling": ["1.81: filled"]}, "nearest_atoms": ["Au 0.00 0.00 1.67", "Sn 0.00 -2.31 0.14", "Sn 1.89 0.94 -0.10", "Sn -1.89 0.94 -0.11", "S -1.83 3.02 1.40", "S 1.83 3.02 1.40", "S 1.87 -1.20 -1.42", "S -1.86 -1.20 -1.42", "S 0.00 1.97 -1.51", "S -3.64 -0.11 1.46", "S 3.65 -0.11 1.46", "S 1.95 -3.39 1.57", "S -1.95 -3.39 1.57"]}, {"charge": -1, "method": "HSE06", "net_spin_μB": 0, "structure": "One Au lies 0.25 Å outwards and 0.30 Å sideways from a site of S, with 3 Sn at 2.73 (×2) and 2.79 Å. The sheet bends by 0.2 Å across the cell.", "Bader_charges_e": ["Au -0.40"], "one_electron_levels_in_the_gap_eV": {"HSE06": ["0.10: filled, 74% on S, 16% on Au, 10% on Sn", "0.16: filled, 93% on S, 7% on Sn", "1.87: filled, 58% on S, 30% on Sn, 11% on Au"], "r²SCAN+rVV10 with spin–orbit coupling": ["1.78 (×2): filled"]}, "charge_correction_eV": 0.57, "nearest_atoms": ["Au 0.00 0.00 1.77", "Sn 0.00 -2.45 0.44", "Sn -1.87 0.78 -0.06", "Sn 1.87 0.78 -0.06", "S -1.85 2.92 1.41", "S 1.85 2.92 1.41", "S 1.89 -1.36 -1.33", "S -1.89 -1.36 -1.33", "S 0.00 1.84 -1.50", "S 3.67 -0.25 1.52", "S -3.67 -0.25 1.52"], "next_states_found": [{"higher_by_eV": {"HSE06": 0.1}, "net_spin_μB": 2, "structure": "One Au lies 0.22 Å outwards from a site of S, with 3 Sn at 2.73 Å."}]}], "run_times": ["r²SCAN+rVV10 single point in our DFT code (36 atoms): 12 s on 4 vCPUs (AMD EPYC).", "r²SCAN+rVV10 rough relaxations of the search, up to eight in turn, in our DFT code, 18 runs (36 atoms): 26 to 778 s each on 4 vCPUs (AMD EPYC, Intel Xeon).", "relaxations with a learned potential, and not DFT (36 atoms): 23 s on one shared H100.", "relaxations with the learned potential PET-MAD, and not DFT (36 atoms): 49 s on 16 vCPUs (Intel Xeon).", "r²SCAN+rVV10 single point in our DFT code, 5 runs (108 atoms): 27 to 92 s each on 16 vCPUs (AMD EPYC, Intel Xeon).", "r²SCAN+rVV10 relaxation in our DFT code, 11 runs (108 atoms): 114 to 565 s each on 16 vCPUs (AMD EPYC, AMD EPYC 9755, Intel Xeon).", "HSE06 single point in our DFT code (108 atoms): 14 s on one H100.", "HSE06 relaxation in our DFT code, 13 runs (108 atoms): 13 to 29 s each on one H100.", "HSE06 search for a lower electronic state in our DFT code, 4 runs (108 atoms): 28 to 48 s each on one H100.", "r²SCAN+rVV10 search for a lower electronic state in our DFT code, 3 runs (108 atoms): 152 to 283 s each on 16 vCPUs (AMD EPYC, Intel Xeon).", "screened hybrid single point in our DFT code (108 atoms): 26 s on one H200.", "screened hybrid single point with a search for a lower electronic state in our DFT code, 4 runs (108 atoms): 36 to 90 s each on one H100.", "rev-vdW-DF2 single point in our DFT code (108 atoms): 23 s on 16 vCPUs (AMD EPYC).", "rev-vdW-DF2 relaxation with a search for a lower electronic state in our DFT code, 4 runs (108 atoms): 55 to 223 s each on 16 vCPUs (AMD EPYC, Intel Xeon).", "r²SCAN+rVV10 spin–orbit single point in our DFT code (108 atoms): 13 s on one H200.", "r²SCAN+rVV10 spin–orbit single point with a search for a lower electronic state in our DFT code, 3 runs (108 atoms): 15 to 26 s each on one H100."]}